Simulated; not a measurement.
{"formula": "ZnInGa5", "space_group": "P4/mmm", "property": "plasma frequency and Fermi velocity", "method": {"name": "r²SCAN", "program": "The DFT code and BoltzTraP2 26.3.1", "known_error": "In our tests on 28 metals, its plasma frequencies missed the measured ones by 13% in the median and were mostly too high, most of all in the magnets Fe and FeSn, at 1.7 and 2.6 times the measured."}, "notes": ["BoltzTraP2 interpolated the bands from 918 irreducible k-points. The sums over the Fermi surface are at 300 K, without spin–orbit coupling. The plasma frequency is Drude's, unscreened. All electrons are taken to have one mean free path λ, which isn't calculated. Correlations that make electrons heavier are left out."], "values": {"plasma_frequency_eV": 8.87, "rms_fermi_velocity_1e5_m_per_s": 13.0, "resistivity_times_mean_free_path_1e-16_ohm_m2": 8.47, "lowest_plasma_frequency_eV": 8.17, "highest_plasma_frequency_eV": 9.21, "resistivity_times_mean_free_path_along_best_axis_1e-16_ohm_m2": 8.0, "resistivity_times_mean_free_path_along_worst_axis_1e-16_ohm_m2": 9.61}, "structure": {"cell": {"a": 4.03, "c": 8.344}, "sites": [["Zn", "1a", 0, 0, 0], ["In", "1d", 0.5, 0.5, 0.5], ["Ga", "1c", 0.5, 0.5, 0], ["Ga", "4i", 0, 0.5, 0.2401]], "relaxed_in": "r²SCAN", "starting_structure": "a calculated one from the Alexandria database"}, "ground_state": {"method": "r²SCAN", "program": "dft", "energy_above_hull_meV_per_atom": 109, "magnetic_order": "none"}, "notes_on_the_results": {"notes": ["The plasma frequency is 9.21 eV in the ab plane and 8.17 along c, with a root mean square of 8.87. On their own k-mesh, these sums have 0.35 states per eV and atom at the Fermi level.", "The resistivity times λ is 8.00 × 10⁻¹⁶ Ω m² in the ab plane and 9.61 along c, with a harmonic mean of 8.47."]}, "run_times": {"this_property": ["r²SCAN single point with band energies, 2 runs (7 atoms, 384 k-points): 12 s (bands at 65 k-points) and 13 s (bands at 160 k-points) on 4 vCPUs (AMD EPYC).", "r²SCAN single point with band energies, 5 runs (7 atoms, 384 k-points): from 9 s (bands at 320 k-points) to 15 s (bands at 918 k-points) on 16 vCPUs (AMD EPYC), summing to 55 s.", "BoltzTraP2, band interpolation and Boltzmann transport, 4 runs (7 atoms, 8 bands): from 13 s (360 irreducible k-points) to 15 s (160 irreducible k-points) on 4 vCPUs (AMD EPYC), summing to 56 s.", "Together these used 20 vCPU-minutes."]}}